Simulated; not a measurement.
{"what": "Modifying a surface, as before an etch: O replaced by 2 F, on bare amorphous HfO₂", "coverage": "1 exchange in the cell, which is 0.8 per nm²", "series": "The coverage changes, through 1, 3, 6, 9 and 12 in the cell.", "method": "Plane-wave PAW DFT in our DFT code, with a smooth cutoff centred on 570 eV, a Γ-centred 2×2 mesh, a dipole correction, and Gaussian smearing of 0.02 eV, extrapolated to zero. Slabs and gases were relaxed in r²SCAN+rVV10. RPBE, rev-vdW-DF2 and HSE06 are single points on the r²SCAN+rVV10 structures and lattice, and of those only rev-vdW-DF2 has dispersion. The cell keeps the untreated lattice, so a modified layer can be strained. Energies have no zero-point, thermal or spin–orbit terms, and none is a barrier. Each slab's energy had a search for lower electronic states, spin-polarised ones included (a lighter one in HSE06). Each gas is the lowest of a few shapes, in each functional's own lowest spin, which needn't be the measured ground state.", "starting_surface": "Hf₂₈H₆O₅₉, over 119.5 Å². The slab was cut from a glass that the learned potential PET-MAD-S 1.6 quenched from the melt, and that r²SCAN+rVV10 relaxed to zero stress. Its lower part is held, and carries three split water molecules. That potential placed the water, and annealed the slab, and r²SCAN+rVV10 then chose among several forms. This is one patch of 1.2 nm² of one glass, whose sites differ from each other and from other patches'.", "search": "Basin hopping with short anneals, on the learned potentials PET-MAD-XS and PET-MAD-S (1.6), which have no spin, tried 5,332 structures, with the added atoms on the surface, in its bonds and beneath it. The lowest structures with other added elements were also tried here, first on a learned potential. The surface's own atoms could move, but none was added or lost beyond the exchange, which fixes only the net composition. A structure didn't count if a molecule had come off, if two like added atoms had bonded, if one lay among the held atoms, or if it stood over 6 Å above the starting top. DFT calculated 16 of them and relaxed 4, with PET-MAD-S choosing the optimiser's steps. The lowest in this cell needn't be the real surface's form, nor one that it can reach.", "known_errors": "This surface's values haven't been checked against measurements. On elemental metals, r²SCAN+rVV10 overbound 14 measured adatoms by a mean 12% of their bonds (0.41 eV), and RPBE erred by 5%. Against nine measured enthalpies of reactions among main-group gases, the bare electronic energies were off by a mean 2% (0.16 eV) in r²SCAN+rVV10, 8% in RPBE, 5% in rev-vdW-DF2 and 2% in HSE06. Against four of tungsten's fluorides, which also lack spin–orbit coupling, r²SCAN+rVV10 overbound by a mean 7% (0.9 eV). Removal energies haven't been checked against measurements, and aren't etch rates. They can jump by several eV between coverages, with how well the hole heals. Of about 1,600 whose remaining atoms another calculation also reached, a fifth were over 10% lower with the rest in its lowest known form. RPBE's removal energies can be far below the others'. In one test each on Si, TiN and HfO₂, relaxing the slabs in RPBE at its own volume raised them by 1, 5 and 19% (up to 0.65 eV), which closed under a fifth of that difference. A second search, twice as hard and from another seed, ended over 0.05 eV a cell above or below the first in 3 of 78 plain overlayers, and in 33 of 76 rebuilt layers. Those 33 differed by a median 3% of the mean reaction energy (0.04 eV), and four by over 10%. On the same structures and one k-point, VASP differed from our DFT code by a mean 0.7% in both 173 reaction energies (0.01 eV) and 100 removal energies (0.03 eV).", "lowest_structure_in_r²SCAN+rVV10": "The added atoms lie on the surface, and break none of its back bonds.", "reaction_energies_eV (negative is downhill)": [{"reaction": "O(surface) + 2 HF(g) → 2 F(surface) + H₂O(g)", "mean_from_the_starting_surface": {"r²SCAN+rVV10": -3.09, "RPBE": -2.4, "rev-vdW-DF2": -2.78, "HSE06": -2.85}, "methods_on_its_sign": "they agree"}, {"reaction": "O(surface) + F₂(g) → 2 F(surface) + 1/2 O₂(g)", "mean_from_the_starting_surface": {"r²SCAN+rVV10": -6.23, "RPBE": -5.44, "rev-vdW-DF2": -5.77, "HSE06": -6.05}, "methods_on_its_sign": "they agree"}], "the_modified_layer": {"about": "All in r²SCAN+rVV10, as means over each group. For the surface's own atoms, two numbers are the values before and after the modification. Bonds are judged by distance. A back bond joins two of the starting surface's atoms, other than H and terminal groups, and counts as broken once it's 25% longer or another atom has gone into it. ICOHP (more negative for a stronger covalent bond, and not a bond energy) and the bond order ICOBI come from our DFT code's own, still provisional projection, and compare only between bonds of the same elements. Bader's charges are left out where their basins are in doubt. Löwdin's depend on the projection, and show only trends.", "added_atoms": [{"atoms": "1 F, bonded to 1 Hf", "height_over_those_Å": 1.76, "Bader_charge_e": -0.71, "Löwdin_charge_e": -0.43, "F–Hf": {"length_Å": 1.902, "ICOHP_eV": -7.2, "ICOBI": 0.86}}, {"atoms": "1 F, bonded to 2 Hf", "height_over_those_Å": 1.21, "Bader_charge_e": -0.78, "Löwdin_charge_e": -0.47, "F–Hf": {"length_Å": 2.163, "ICOHP_eV": -3.72, "ICOBI": 0.39}}], "lowest_and_highest_added_atom_over_the_starting_top_Å": [-0.46, 0.1], "mean_distance_to_the_nearest_like_added_atom_Å": {"F": 3.79}, "the_surface's_atoms": [{"atoms": "3 Hf, bonded to 1 F of the added atoms", "rise_Å": -0.04, "Bader_charge_e": [2.68, 2.74], "change_of_Löwdin_charge_e": 0.06, "back_bonds_an_atom": {"before": 5.7, "kept": 5.0, "lost_in_the_exchange": 0.7, "new": {"O": 0.3}}, "kept_back_bonds": {"to": "O", "length_Å": [2.149, 2.125], "ICOHP_eV": [-4.65, -4.74], "ICOBI": [0.593, 0.592]}}], "broken_back_bonds_in_the_cell": 0}, "levels_eV": {"about": "The edges are the highest filled and lowest empty levels on the mesh, from the vacuum over the top face. The whole slab's are often states of its untreated back, so the upper half's take only levels with a third or more of their weight above about the starting slab's middle, and can jump by 1 eV or more as a level crosses that share. They are a thin slab's, which may be surface states, and aren't the bulk's ionisation energy or electron affinity.", "edges": {"r²SCAN+rVV10": {"before": {"whole_slab": [-7.07, -2.8], "upper_half": [-7.07, -2.8]}, "after": {"whole_slab": [-7.35, -2.97], "upper_half": [-7.35, -2.97]}}, "HSE06": {"before": {"whole_slab": [-7.76, -2.43], "upper_half": [-7.76, -2.43]}, "after": {"whole_slab": [-8.07, -2.59], "upper_half": [-8.07, -2.59]}}}, "rise_of_the_vacuum_level_over_the_held_atoms'_potential": {"r²SCAN+rVV10": 0.3, "RPBE": 0.29, "rev-vdW-DF2": 0.28, "HSE06": 0.32}}, "other_structures": {"others_that_r²SCAN+rVV10_relaxed_to_within_0.01_to_0.2_eV_a_cell": 2, "some_with_other_sites_or_bonds (which needn't be the next lowest)": [{"r²SCAN+rVV10_energy_above_this_one_eV_a_cell": 0.12, "added_atoms": "1 F bonded to 1 Hf; 1 F bonded to 2 Hf. Broken bonds of the surface's own: 1. New ones: 1."}]}, "structure": {"about": "Relaxed in r²SCAN+rVV10, in Cartesian Å, and without its 58 deepest atoms.", "cell": [[11.045, 0.0, 0.0], [-0.301, 10.819, 0.0], [0.0, 0.0, 31.0]], "added": ["F 2.79 7.03 13.24", "F 3.08 10.76 12.68"], "others": ["O 4.48 2.95 13.10", "O 6.62 0.24 12.64", "O 6.25 5.78 12.34", "Hf 4.99 1.26 12.17", "O 0.97 4.95 11.83", "O 1.04 8.65 11.80", "Hf 5.09 4.27 11.74", "O 9.59 6.79 11.67", "Hf 2.12 6.79 11.48", "O 9.69 10.45 11.43", "Hf 7.66 10.77 11.27", "O 6.32 2.55 11.21", "Hf 7.58 6.55 11.20", "O 3.43 5.23 11.13", "O 1.57 1.24 11.10", "Hf 1.95 3.28 11.02", "O 7.92 8.67 10.95", "Hf 10.28 8.55 10.80", "Hf 2.27 10.09 10.76", "O 8.41 4.72 10.69", "Hf 10.40 5.16 10.61", "O 3.84 2.82 10.58", "O 4.47 0.17 10.54", "O 8.75 1.66 10.40", "O 3.09 8.13 10.26", "O -0.05 3.13 10.20", "Hf 10.75 1.05 10.02", "O 0.47 6.85 9.94", "O 0.47 9.93 9.72", "O 5.78 4.43 9.63", "Hf 7.48 3.13 9.62", "O 6.69 10.45 9.57", "O 6.78 6.89 9.41", "O 2.04 4.07 9.14"]}, "run_times": ["r²SCAN+rVV10 relaxation of the starting surface in our DFT code, with other functionals' single points (93 atoms): 1,091 s on 16 vCPUs (AMD EPYC).", "r²SCAN+rVV10 relaxations of a gas in our DFT code, with other functionals' single points, 4 runs (2 to 3 atoms): 143 to 1,851 s each on 8 vCPUs (AMD EPYC).", "relaxations with the treatment undone, on the learned potential PET-MAD-S (1.6): 214 s on 16 vCPUs (Intel Xeon).", "HSE06 single points in our DFT code, from r²SCAN+rVV10's states (93 atoms): 49 s on one H200.", "basin hopping on the learned potentials PET-MAD-XS and PET-MAD-S (1.6), 2 runs (94 atoms): 690 to 899 s each on 16 vCPUs (AMD EPYC).", "r²SCAN+rVV10 relaxations of a coverage's candidates in our DFT code, with other functionals' single points (94 atoms): 4,596 s on 16 vCPUs (Intel Xeon).", "relaxations with a learned potential, and not DFT (94 atoms): 1 s on one shared H100.", "a look for atoms to remove, on the learned potential PET-MAD-S (1.6): 2 s on 16 vCPUs (Intel Xeon).", "HSE06 single points in our DFT code, from r²SCAN+rVV10's states (94 atoms): 3,368 s on 32 vCPUs (Intel Xeon)."]}